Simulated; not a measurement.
{"formula": "Pd5Al3", "space_group": "Pbam", "property": "plasma frequency and Fermi velocity", "method": {"name": "r²SCAN", "program": "The DFT code and BoltzTraP2 26.3.1", "known_error": "In our tests on 28 metals, its plasma frequencies missed the measured ones by 13% in the median and were mostly too high, most of all in the magnets Fe and FeSn, at 1.7 and 2.6 times the measured."}, "notes": ["BoltzTraP2 interpolated the bands from 1080 irreducible k-points. The sums over the Fermi surface are at 300 K, without spin–orbit coupling. The plasma frequency is Drude's, unscreened. All electrons are taken to have one mean free path λ, which isn't calculated. Correlations that make electrons heavier are left out."], "caution": "The crystal's structure or ground state is in some doubt; see the notes after the results.", "structure": {"cell": {"a": 5.376, "b": 10.51, "c": 4.045}, "sites": [["Pd", "2a", 0, 0, 0], ["Pd", "4g", 0.096, 0.2673, 0], ["Pd", "4h", 0.187, 0.6061, 0.5], ["Al", "2c", 0, 0.5, 0], ["Al", "4h", 0.1641, 0.8581, 0.5]], "relaxed_in": "r²SCAN", "starting_structure": "a calculated one from the Materials Project"}, "values": {"plasma_frequency_eV": 3.82, "rms_fermi_velocity_1e5_m_per_s": 4.77, "resistivity_times_mean_free_path_1e-16_ohm_m2": 17.8, "lowest_plasma_frequency_eV": 3.44, "highest_plasma_frequency_eV": 4.06, "resistivity_times_mean_free_path_along_best_axis_1e-16_ohm_m2": 15.3, "resistivity_times_mean_free_path_along_worst_axis_1e-16_ohm_m2": 20.7}, "ground_state": {"method": "r²SCAN", "program": "dft", "energy_above_hull_meV_per_atom": 0, "magnetic_order": "none"}, "notes_on_the_results": {"notes": ["The plasma frequency is 4.06 eV along c, 3.92 along b and 3.44 along a, with a root mean square of 3.82.", "The resistivity times λ is 15.3 × 10⁻¹⁶ Ω m² along c, 18.2 along b and 20.7 along a, with a harmonic mean of 17.8.", "The remaining notes are on the crystal's structure and ground state.", "Learned potentials relaxed some other structures of this formula and put them higher, and DFT didn't calculate them, so one may still be lower."]}, "run_times": {"this_property": ["r²SCAN single point with band energies, 8 runs (16 atoms, 192 k-points): from 14 s (bands at 64 k-points) to 64 s (bands at 540 k-points) on 16 vCPUs, summing to 5.0 min.", "BoltzTraP2, band interpolation and Boltzmann transport, 4 runs (16 atoms, 7 bands): from 4 s (64 irreducible k-points) to 11 s (1,080 irreducible k-points) on 4 vCPUs (AMD EPYC), summing to 26 s.", "Together these used 82 vCPU-minutes."]}}